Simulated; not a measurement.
{"formula": "COS", "space_group": "R3m", "property": "band gap", "method": {"name": "HSE06, without phonons or spin–orbit coupling, but for the values that name the coupling", "program": "dft", "known_error": "In our tests on crystals of molecules or rare-gas atoms, HSE06's gap was 2 to 4.6 eV narrower than our G₀W₀'s and 3.8 narrower than one measured band gap, though 0.3 above one edge of absorption."}, "notes": ["HSE06's band edges were sought on its k-mesh, at points where the ground state's bands lie at or near their edges, and where its own levels pointed to a narrower gap. So a place that symmetry doesn't fix is usually taken from those bands, and is only rough.", "Coordinates of k are in the reciprocal axes of the conventional cell."], "values": {"band_gap_eV": 5.9, "gap_type": "indirect", "valence_top_at": "zone-boundary point k = (0.5, 0, 0.5)", "conduction_bottom_at": "near k = (0.03, 0.17, 0.07)", "least_direct_gap_eV": 6.07, "least_direct_gap_at": "near k = (0.46, 0, 0.31)", "band_gap_with_spin_orbit_eV": 5.89}, "structure": {"cell": {"a": 6.016, "c": 5.821}, "sites": [["C", "3a", 0, 0, 0], ["O", "3a", 0, 0, 0.1992], ["S", "3a", 0, 0, 0.7324]], "relaxed_in": "r²SCAN+rVV10", "starting_structure": "a calculated one from the Materials Project"}, "ground_state": {"method": "r²SCAN+rVV10", "program": "dft", "energy_above_hull_meV_per_atom": 162, "band_gap_eV": 5.03, "magnetic_order": "none"}, "notes_on_the_results": {"notes": ["The gap with spin–orbit coupling is HSE06's, less the 0.01 eV that the coupling takes from the gap in r²SCAN on this structure."]}, "run_times": {"this_property": ["HSE06 single point with band energies (3 atoms, 5×5×5 k-mesh, bands at 4 k-points): 7 s on 16 vCPUs (AMD EPYC).", "r²SCAN single point, 2 runs (3 atoms): 1 s (160 k-points) and 3 s (686 k-points) on 4 vCPUs (AMD EPYC).", "r²SCAN single point with band energies, 2 runs (3 atoms, 160 k-points): 2 s (bands at 125 k-points) and 3 s (bands at 53 k-points) on 4 vCPUs (AMD EPYC).", "r²SCAN+SOC single point with band energies (3 atoms, 160 k-points, with a search for the band edges): 20 s on 4 vCPUs (AMD EPYC).", "Together these used 3.8 vCPU-minutes.", "Of these, the runs added for a study of the band edges with spin–orbit coupling used 1.9 vCPU-minutes."]}}